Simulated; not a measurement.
{"formula": "Sc2MnZn6", "space_group": "P-3m1", "property": "magnetic ground state among collinear orders", "method": {"name": "r²SCAN", "program": "dft", "known_error": "On metals of V to Ni other than oxides and halides in our tests, it told rightly whether a magnet has a net moment or is an antiferromagnet in 82 of 96, made strong magnets' net moments 14% too large on average, and gave moments to 13 of 22 that have no magnetic order. Its competing phases and elements may have used any of our builds. Put on one zero, their energies agreed within 0.13 meV per atom in nine of ten, but about one magnetic run in fifty ended in another state."}, "notes": ["The moments are spins alone, and a site's is that within a sphere whose radius is about 0.4 of its atom's shortest bond.", "Plain r²SCAN's moments in the antiferromagnetic metals that we tested were about right where the measured ones are large, but 1 to 2 μB too high where those are about 2 μB or less. Plain r²SCAN also gives moments, small or large, to many metals that have no magnetic order."], "caution": "Some of these results are doubtful; see the notes after them.", "structure": {"cell": {"a": 5.431, "c": 5.746}, "sites": [["Sc", "2d", "1/3", "2/3", 0.1293], ["Mn", "1a", 0, 0, 0], ["Zn", "6i", 0.1769, 0.8231, 0.6674]], "relaxed_in": "r²SCAN", "starting_structure": "a calculated one from the Alexandria database"}, "values": {"magnetic_order": "antiferromagnetic", "kind_of_order_is_decided_in_this_method": true, "net_moment_μB_per_formula_unit": 0.0, "site_moments_μB": {"Sc": [0.28, -0.28], "Mn": [3.62, -3.62]}, "list_of_orders": [{"order": "the ground state's order (spins opposed in none of the Mn–Mn pairs at 5.43 Å and all at 5.75 Å)", "energy_meV_per_magnetic_atom": -27}, {"order": "spins opposed in 2/3 of the Mn–Mn pairs at 5.43 Å and all at 5.75 Å", "energy_meV_per_magnetic_atom": -3.2}, {"order": "parallel spins", "energy_meV_per_magnetic_atom": 0}, {"order": "spins opposed in 2/3 of the Mn–Mn pairs at 5.43 Å and none at 5.75 Å", "energy_meV_per_magnetic_atom": 40}]}, "ground_state": {"method": "r²SCAN", "program": "dft", "energy_above_hull_meV_per_atom": 67}, "notes_on_the_results": {"notes": ["By their coarse meshes of k-points, the list's energies can be several meV off.", "Spins are parallel out to 5.43 Å, and opposed in all of the Mn–Mn pairs at 5.75 Å and in all at 7.91 Å. The spins form alternating (001) layers, 5.7 Å apart.", "This is the lowest state found from five collinear starts. The list's distances and energies, per Mn, are from rougher runs with fewer k-points, on the structure relaxed from parallel spins. With the full k-points, and relaxed only where that promised a gain, this state lies 21 meV per Mn below parallel spins. Relaxing this order promised next to no gain, so its structure is the one to which the parallel start relaxed."]}}